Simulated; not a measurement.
{"formula": "PdGa2Al", "space_group": "Cmcm", "property": "orbital make-up of the electronic states", "method": {"name": "r²SCAN, with Löwdin's projections of the states", "program": "our DFT code", "known_error": "In our tests on 61 crystals, our DFT code and VASP agreed within 0.05 eV on a centre and 1 point on a share nine times in ten, but another choice of orbitals often changes a share by 10 to 60% of itself, and typically moves a centre by 0.1 eV, or by 0.3 for an early metal's d and 0.7 for a metal's p."}, "notes": ["Our DFT code projects the states on free atoms' orbitals, made orthogonal by Löwdin's method, and our own script averages over energy, so counts and shares are approximate.", "A shell's centre is the mean energy of the middle 80% of its filled states, over all its element's atoms, and its marks are the means around their 10% and 90% points. Its count includes its share of the bonds, so a formally empty shell has one too.", "Energies are from the Fermi level, and states are counted down to −12 eV, or −17 for Ga 4s, Ga 4p and Al 3p. A shell may have gaps between its marks, so its centre is a mean and needn't be a level. Weight in a distant band can pull a mark far out, and the centre too.", "Densities of states are of both spins, and are converged to about 5%, except beside narrow peaks and in dips. Those at the Fermi level are averaged over about 0.1 eV, so beside a steep edge they take in its tail.", "The rest of the states lies in shells that aren't named, such as most elements' outer s, or in no orbital, as between the atoms. Most metals' empty p shells aren't projected on, so their neighbours' counts and shares take in part of that weight."], "values": {"filled_shells": {"Pd 4d": {"electrons_per_atom": 9.2, "centre_eV": -4.43, "lower_mark_eV": -6.0, "upper_mark_eV": -2.8}, "Ga 4s": {"electrons_per_atom": 1.1, "centre_eV": -6.7, "lower_mark_eV": -10.2, "upper_mark_eV": -1.9}, "Ga 4p": {"electrons_per_atom": 2.1, "centre_eV": -4.04, "lower_mark_eV": -8.6, "upper_mark_eV": -0.8}, "Al 3p": {"electrons_per_atom": 1.7, "centre_eV": -4.38, "lower_mark_eV": -9.3, "upper_mark_eV": -0.8}}, "states_at_the_fermi_level_per_eV_per_atom": 0.22, "mean_states_per_eV_per_atom_in_ranges_from_the_fermi_level": {"−1.5 to 0 eV": 0.31, "−0.3 to 0 eV": 0.28, "0 to 0.3 eV": 0.21, "0 to 1.5 eV": 0.29}, "shares_at_the_fermi_level_percent": {"Ga 4p": 49, "Al 3p": 17, "Pd 4d": 11, "Ga 4s": 10, "the rest": 14}, "states_at_the_fermi_level_per_eV_per_atom_of_its_element": {"Pd 4d": 0.098, "Ga 4s": 0.044, "Ga 4p": 0.22, "Al 3p": 0.15}}, "structure": {"cell": {"a": 3.723, "b": 8.756, "c": 8}, "sites": [["Pd", "4c", 0, 0.2113, 0.25], ["Ga", "8f", 0, 0.3613, 0.538], ["Al", "4c", 0, 0.9225, 0.25]], "relaxed_in": "r²SCAN", "starting_structure": "a calculated one from the Alexandria database"}, "ground_state": {"method": "r²SCAN", "program": "our DFT code", "energy_above_hull_meV_per_atom": 106, "magnetic_order": "none"}, "notes_on_the_results": {"notes": ["Within 1.5 eV of the Fermi level the density of states, per eV and atom and averaged over about 0.1 eV, is highest (0.41) at +0.90 eV. Within 1.5 eV of the Fermi level it is lowest (0.17) at +0.40 eV."]}, "run_times": {"this_property": ["Our DFT code, r²SCAN single point with density of states (8 atoms, 500 k-points, 3,249-point k-mesh for the density of states): 25 s on 16 vCPUs (Intel Xeon)."]}}